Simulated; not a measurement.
{"formula": "La2Si", "space_group": "Pnma", "property": "a calculation that gave no result", "of": {"calculation": "magnetocrystalline anisotropy", "settings": {"functional": "r2SCAN", "self-consistent": false}}, "method": {"name": "magnetocrystalline anisotropy, for the crystal as relaxed in r²SCAN", "program": "dft"}, "notes": ["The remaining notes are on the crystal's structure and ground state.", "r²SCAN can give a metal moments that are too large, or that the real one lacks, and can choose the wrong order."], "caution": "The crystal's structure or ground state is in some doubt; see the notes after the results.", "structure": {"cell": {"a": 8.102, "b": 4.608, "c": 9.732}, "sites": [["La", "4c", 0.0389, 0.25, 0.1644], ["La", "4c", 0.1381, 0.25, 0.5684], ["Si", "4c", 0.2439, 0.25, 0.8723]], "relaxed_in": "r²SCAN", "starting_structure": "a calculated one from the Alexandria database"}, "ground_state": {"method": "r²SCAN", "program": "dft", "energy_above_hull_meV_per_atom": 13, "magnetic_order": "ferromagnetic"}, "notes_on_the_results": {"notes": ["The anisotropy is not settled, since the spins' response to spin–orbit coupling could not be solved.", "The remaining notes are on the crystal's structure and ground state.", "Another structure of this formula, one from Alexandria in space group P-62m, lies 7 meV per atom below the crystal."]}, "run_times": {"this_calculation": ["r²SCAN single point with force-theorem magnetic anisotropy, stopped by an error (12 atoms, 108 k-points, spin-polarised): 41 s on 16 vCPUs (AMD EPYC)."]}}